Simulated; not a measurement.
{"formula": "Fe3NiIr2", "space_group": "Cmmm", "property": "magnetic moments under pressure", "method": {"name": "r²SCAN, from cells of slightly less and more volume with the shape and atoms relaxed, at 0 K", "program": "dft", "known_error": "In our tests of r²SCAN on three strongly magnetic metals, the net moment's fall with pressure was within 12% of the measured one in two of them, but three times too small in YFe₂, and in 29 crystals whose d ln m/d ln V was 1 or more, another meta-GGA found no magnetic order in half, and typically differed by a factor of two in the rest."}, "notes": ["The values leave out spin–orbit coupling.", "The remaining notes are on the crystal's structure and ground state.", "r²SCAN puts the magnetic metals Cr, Fe and Co too low in energy beside many of their compounds, so one that has been made can seem unstable, most of all where that element is among its competing phases.", "r²SCAN can give a metal moments that are too large, or that the real one lacks, and can choose the wrong order."], "structure": {"cell": {"a": 3.84, "b": 11.447, "c": 3.457}, "sites": [["Fe", "2a", 0, 0, 0], ["Fe", "4i", 0, 0.3363, 0], ["Ni", "2c", 0.5, 0, 0.5], ["Ir", "4j", 0, 0.1633, 0.5]], "relaxed_in": "r²SCAN", "starting_structure": "a calculated one from the Alexandria database"}, "values": {"log_moment_slope_with_log_volume": 0.67, "hydrostatic_bulk_modulus_GPa": 225}, "ground_state": {"method": "r²SCAN", "program": "dft", "energy_above_hull_meV_per_atom": 48, "magnetic_order": "antiferromagnetic"}, "notes_on_the_results": {"notes": ["With 2% less and more volume (steps of 0.02 in ln V), and the shape and atoms relaxed, in the same magnetic order, the pressure changes by +4.71 and −4.29 GPa, which is a bulk modulus of 225 GPa. Each 1% of volume changes a by 0.41%, b by 0.42% and c by 0.17%.", "The integral of the spin density's size, which is 1.71 μB per atom, changes by −1.38% when squeezed and by +1.31% when stretched, so d ln m/d ln V is 0.67."]}, "run_times": {"this_property": ["r²SCAN relaxation in a fixed cell, 6 runs (12 atoms, 540 k-points, spin-polarised): from 24 s (3 steps) to 68 s (4 steps) on 16 vCPUs, summing to 4.4 min."]}}